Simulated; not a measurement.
{"material": "amorphous Si₇₆N₂₄ at 2.463 g/cm³", "nominal_atomic_percent": {"N": 24.0, "Si": 76.0}, "how_its_cells_were_made": "Learned potentials (NEPs) cooled 6 melts of about 100 atoms (starting temperature 2700 to 3400 K) at 4.8 to 21 K/ps, at the stated density. Of several coolings of each, the amorphous one of lowest energy was annealed by the learned potential PET-MAD. The amorphous ones were 6 from NEP89. VASP, in r²SCAN+rVV10 without spin, then relaxed each glass's atoms at 0 K. Springs hindered gas molecules from forming while it was hot. The density is an input. So fast a quench leaves far more dangling bonds than a real film has, and the composition may really crystallise or unmix.", "cell": "Number 4 of 6. One cell's values scatter about the glass's.", "atoms_in_the_cell": {"N": 24, "Si": 76}, "structure": {"method": "A learned potential's quench, last relaxed in r²SCAN+rVV10 by our DFT code.", "cubic_cell_side_angstrom": 11.854, "positions_angstrom": {"N": [[2.49, 8.82, 11.43], [9.92, 5.22, 3.49], [2.37, 10.22, 9.11], [0.73, 5.83, 8.37], [11.25, 3.57, 1.55], [2.68, 6.28, 6.37], [8.48, 9.39, 4.34], [11.73, 6.17, 5.71], [10.43, 10.54, 2.61], [1.2, 8.64, 6.77], [9.67, 1.28, 1.91], [0.7, 9.02, 1.77], [2.65, 7.53, 8.96], [9.27, 0.32, 4.6], [4.35, 6.89, 10.99], [2.01, 4.23, 1.47], [2.67, 7.07, 1.72], [10.75, 7.92, 3.76], [8.99, 6.84, 5.64], [0.25, 2.7, 9.44], [1.55, 7.52, 4.07], [1.46, 6.19, 11.17], [4.94, 9.83, 10.58], [0.11, 6.24, 1.9]], "Si": [[6.03, 4.42, 8.23], [8.13, 1.03, 7.68], [5.85, 10.66, 1.69], [2.72, 7.31, 10.65], [3.54, 10.52, 2.33], [9.85, 5.03, 10.2], [1.57, 8.79, 8.49], [7.92, 5.72, 8.84], [1.31, 7.18, 5.75], [10.36, 0.3, 3.22], [8.41, 10.82, 10.51], [6.88, 10.94, 6.85], [10.18, 9.2, 7.63], [10.36, 6.49, 4.64], [3.46, 1.99, 11.14], [9.63, 9.06, 3.09], [10.12, 9.47, 11.37], [8.09, 9.68, 8.49], [6.83, 4.93, 0.3], [11.46, 1.47, 6.25], [4.57, 1.54, 3.74], [8.12, 3.77, 5.59], [6.03, 8.64, 6.67], [6.81, 7.77, 8.89], [7.94, 11.0, 4.74], [6.76, 2.62, 0.55], [2.7, 0.14, 4.13], [0.94, 2.94, 2.04], [4.68, 8.44, 4.56], [0.45, 3.09, 7.67], [11.24, 11.51, 7.83], [11.84, 9.75, 6.03], [2.8, 2.8, 7.24], [8.9, 8.12, 0.99], [5.87, 4.53, 5.92], [3.83, 4.32, 8.96], [6.28, 2.12, 8.56], [6.61, 0.39, 3.26], [7.74, 7.94, 5.07], [0.08, 6.22, 9.95], [6.07, 11.06, 11.23], [1.63, 11.65, 8.47], [1.37, 1.48, 10.1], [11.32, 8.47, 9.57], [9.01, 5.81, 0.38], [6.28, 7.31, 3.29], [5.14, 3.17, 2.22], [5.56, 8.17, 10.89], [6.41, 5.09, 2.62], [8.13, 2.04, 2.31], [6.62, 8.48, 1.24], [4.65, 2.61, 5.77], [9.05, 5.54, 6.86], [11.43, 5.23, 7.16], [5.14, 0.69, 7.13], [3.55, 3.8, 0.75], [10.65, 2.14, 0.75], [0.61, 1.34, 3.94], [0.68, 0.64, 0.47], [3.21, 10.19, 10.64], [3.1, 7.09, 3.44], [2.46, 6.04, 8.08], [10.48, 2.69, 10.22], [8.43, 4.24, 3.42], [2.35, 8.77, 1.27], [2.89, 0.41, 6.65], [4.12, 6.17, 5.3], [9.63, 0.63, 9.36], [11.48, 10.31, 1.22], [9.21, 1.67, 5.77], [5.7, 1.45, 10.68], [2.95, 0.04, 0.46], [1.55, 5.87, 1.05], [10.63, 5.14, 1.93], [4.68, 5.21, 11.11], [0.33, 7.7, 2.85]]}}, "density": {"method": "It's an input.", "g_per_cm3": 2.46}, "pressure": {"method": "The static pressure at that density, in r²SCAN+rVV10 by our DFT code.", "known_error": "It was within 1.5 GPa of VASP's in 19 films. It depends on the quench, and isn't a prediction of a deposited film's stress.", "gpa": -0.9}, "thermal_conductivity": {"method": "Calculated by the harmonic theory of Allen and Feldman, in r²SCAN+rVV10 without spin, by our plane-wave PAW DFT code. That relaxed the cell's atoms again at its volume, to 0.003 eV/Å, and found its force constants by perturbation theory, at 500 eV and the k-point (¼, ¼, ¼). They were interpolated to 4×4×4 wavevectors. The long-ranged forces of the Born charges are left out in this cell, where the filled and empty levels at that k-point, which may be a defect's, lie within 0.5 eV, and the levels there are smeared by 0.05 eV. A mode's diffusivity sums its couplings to the others by the heat flux, and we gave that sum's delta function a Gaussian's standard deviation of 1.2 meV, which is four spacings of the lower half of the modes. The modes have Bose–Einstein statistics, and the structure is frozen at every temperature. Anharmonicity, the long free paths of sound waves, any electrons' heat and a film's interfaces are left out.", "known_error": "It failed its check, and can read far too low. For 17 films of silicon nitride, silicon and carbon at room temperature, it gave a median 0.7 of the measured value, and 0.4 to 1.0 for eight in ten. It told them apart no better than one constant does. Hydrogenated silicon came out at a third of the measured value, and a bulk diamond-like carbon at under a tenth. Three carbon films read 0.8 to 1.5 at room temperature, and 0.4 to 0.9 at 100 K.", "cautions": ["Some of these results are doubtful; see the notes after them."], "at_300_k_w_per_m_k": 0.793, "along_x_y_and_z_at_300_k_w_per_m_k": [0.801, 0.792, 0.787], "by_temperature_w_per_m_k": {"100 K": 0.424, "150 K": 0.591, "200 K": 0.691, "250 K": 0.753, "300 K": 0.793, "400 K": 0.839, "500 K": 0.863, "600 K": 0.876}, "notes_on_the_results": {"cautions": ["In this cell, halving or doubling the Gaussian changes the value at 100 K by 15%."]}}, "run_times": ["r²SCAN+rVV10 relaxation, perturbation theory and Allen–Feldman sums in our DFT code (100 atoms): 789 s on 16 vCPUs (AMD EPYC)."]}